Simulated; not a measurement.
{"property": "capture of carriers at a defect's level", "host": "bixbyite In₂O₃", "formula": "In2O3", "space_group": "Ia-3", "defect": "C on a site of O next to F on a site of O", "symbol": "C_O–F_O", "level": "(+2/+1)", "series": ["Capture at the levels of C_O–F_O in bixbyite In₂O₃", "Capture at the (+2/+1) level of C_O in bixbyite In₂O₃, alone and with a neighbouring defect", "Capture at the (+2/+1) level of F_O in bixbyite In₂O₃, alone and with a neighbouring defect"], "method": "Every value is calculated by DFT, and not measured, in our plane-wave PAW DFT code. Each is under its method's name: the screened hybrid HSE06; DD-r²SCAN, which is r²SCAN with a share of 1/ε∞ = 0.232 of unscreened exact exchange; the middle-range hybrid HISS; or plain r²SCAN, whose gap is too narrow. The cell has 160 sites, on r²SCAN's lattice, with one mean-value k-point and smooth cutoffs centred on 510 eV (HSE06 and HISS) and 570 eV (DD-r²SCAN and r²SCAN). Each charge's start came from a search of many sites, shapes and spins in r²SCAN and HSE06, on an earlier build. HSE06 relaxed those starts. To find two states that a downhill path joins, one charge's structure is then given the other charge and relaxed. Each method relaxed both states at those spins, and followed each along the line through the minima, with closed shells kept unpolarised. Lower electronic states were searched for at both minima's structures, and not at the other points. The points take a looser SCF tolerance than the default, which moved a test's energy by under 0.2 meV. Where the carrier leaves its orbital on the defect, the difference of the two curves is extended as a straight line. Levels have Kumagai and Oba's correction (Phys. Rev. B 89, 195205), and count from that method's own band edges. The ions beyond the cell are added, as a second vibration that a point charge displaces, to the relaxation energies, Huang–Rhys factors, light, barriers and cross-sections. Cross-sections follow Alkauskas, Yan and Van de Walle (Phys. Rev. B 90, 075202), on each method's anharmonic curves. All take HSE06's electron–phonon coupling with the bands within 26 meV of the edge, uncorrected for the cell's charge, and a point charge's Sommerfeld factor at HSE06's harmonic mean mass. That analysis is by our own code. There is no spin–orbit coupling, dispersion term, vibrational entropy or narrowing of the gap by vibrations.", "lab_check": {"result": "This kind missed most of the marks that were set before it was compared with measurements. Only its levels passed. The figures are HSE06's, mostly for Si, Ge and GaN, and no gate oxide or silicon nitride was checked.", "levels": "Passed in HSE06 and DD-r²SCAN, and missed in the other two. 55 of 57 were found, and missed by 0.13 eV on average (10% of the gap), and by up to 0.67. DD-r²SCAN's missed by 0.13, HISS's by 0.18 and r²SCAN's by 0.28. Differences within a host missed by 0.14 eV, which is 90% of their mean size, though those over 0.2 eV had the right sign in 93% of pairs. The only three in oxides (Ga₂O₃ and ZnO) were all about 0.4 eV too shallow (34 to 71% of their depth). HSE06's gaps of GaN and AlN are 8% too narrow, and the other hybrids' 5 to 16% too wide. Oxides' gaps may be further off.", "relaxation_energies": "Missed. 20 were too large by 0.17 eV on average (53% of the measured mean), as an offset and not a factor, and the other hybrids' were larger still. In GaN about 0.07 eV of that comes from how the measured ones are defined. Changes within a host were good to 28%, and those over 0.1 eV had the right sign in 96% of pairs. Ten phonon energies were 37% too low, largely as they leave out the ions beyond the cell.", "light": "Missed. All 16 energies were too low, by 0.45 eV on average (17%; DD-r²SCAN's missed by 12% and HISS's by 11%) and by up to 1.3 in ZnO, though changes over 0.2 eV within a host all had the right sign. Ten widths in GaN were within 11% on average, but their order was unreliable.", "cross_sections": "Missed badly. 30 of 44 got a value. The 16 that release under three times their relaxation energy were off by a median factor of 10, and by up to 10⁵. The other 14 were off by a median factor of about 6,000, and by up to 10¹⁰ or more, nearly all too low, as were all 7 at attractive centres.", "barriers": "Missed. The cross-sections' own had a value for only 11, which missed by 0.02 eV on average, or as much as their size. Of the 16 classical barriers on the curves, 8 were under 0.1 eV, and the rest were 0.12 to 2.3 eV. So a high barrier or a small cross-section here doesn't show that the real capture is slow."}, "known_error": "A random sample, of 69 levels of 25 defects, was repeated in HSE06 in a cell about twice as large, at one k-point. In gaps over 2 eV the levels moved by 0.3% of the gap on average, the relaxation energies by 1.5% of their mean and the barriers by 5% of theirs. In narrower gaps those were 1.3%, 7% and 27%, the last mostly in a few cases. Cross-sections typically moved under twofold, but at worst by over 10⁵ (in Ge). By the later, fuller set of those repeats, about one in nine distances between the minima, and one in seven Huang–Rhys factors, moved by 10% or more. Searching 26 crossings in all coordinates changed their barriers by about 20% of their mean, and lowered 5 by over 0.1 eV. In a small cell, VASP's HSE06 repeated 172 sums of the two relaxation energies to 0.3% of their mean in the wider gaps, and to 0.5% in the narrower. In one more it ended in another electronic state, and was 55% higher. A barrier that rests on an extended curve is rough. Searching 61 defects again, with three times the random moves, found a lower state at 7 of their 183 stable charges (4%).", "definitions": "Q is the mass-weighted distance along the straight line from the higher charge's minimum (x = 0) to the lower's (x = 1). A charge's relaxation energy is its energy at the other's structure above its own minimum. Its phonon energy is from the cell's curvature along Q about that minimum, and its Huang–Rhys factor counts the phonons in its relaxation. A barrier on the curves is the least classical energy at which the two states meet, with the carrier at its band's edge. Tunnelling or a crossing off the line can make a real activation energy far lower, and a repulsive centre's field adds to it. Marcus's is (released − λ)²/4λ, for the mean relaxation energy λ, where the two are within twofold. A capture is inverted if it releases more than the final charge's relaxation energy. Light's energies are vertical ones, between the level and that band's edge. They're given where they lie in the gap and both charges keep the carrier on the defect, and don't show that it glows. A width is at half height, for a Gaussian. It takes one vibration along the line for all those in the cell, and so is narrower than they would give wherever soft and stiff ones both take part. A cross-section is for direct capture by many phonons alone, into one final structure, and is the coefficient over √(3kT/m), with the density-of-states mass. It leaves out capture through excited or hydrogen-like states, other vibrations, Auger capture and light, so a real one can be far larger. The carrier is taken to be in its band, though many oxides trap holes by themselves. A host's atom between the sites, with an empty site beside it, has sometimes just swung aside by about 1 Å, with its bonds whole. A small v is a vacancy.", "notes_with_values_in_HSE06_unless_they_name_another_method": ["In this host HSE06 traps a hole with no defect, about 0.12 eV from its band's edge. So a defect binds one only by as much as its level is deeper than that.", "Some of these results are doubtful; see the notes after them."], "band_gap_eV": {"HSE06": 2.6, "DD-r²SCAN": 3.52, "HISS": 3.55, "r²SCAN": 1.67}, "level_above_valence_band_eV": {"HSE06": 2.26, "DD-r²SCAN": 2.81, "HISS": 2.85, "r²SCAN": 1.54}, "distance_between_the_minima_u½Å": {"HSE06": 2.95, "DD-r²SCAN": 2.99, "HISS": 3.26, "r²SCAN": 2.71}, "longest_move_of_an_atom_Å": {"HSE06": 0.23, "DD-r²SCAN": 0.25, "HISS": 0.29, "r²SCAN": 0.19}, "part_of_each_relaxation_energy_from_ions_beyond_the_cell_eV": 0.22, "states": [{"charge": 2, "net_spin_μB": 1, "structure_in_HSE06": "One F lies on a 4-fold site of O, with 4 In at 2.19 to 2.55 Å and 3 O at 2.77 to 2.81 Å. One C lies 0.83 Å from a 4-fold site of O, with 1 O at 1.41 Å and 3 In at 2.22 to 2.29 Å. Those two atoms are 2.87 Å apart. Of the host's other atoms, these have drawn apart: In–O from 2.23 to 3.26 Å.", "relaxation_energy_eV": {"HSE06": 1.05, "DD-r²SCAN": 1.13, "HISS": 1.2, "r²SCAN": 0.95}, "phonon_energy_meV": {"HSE06": 27, "DD-r²SCAN": 28, "HISS": 25, "r²SCAN": 28}, "Huang_Rhys_factor": {"HSE06": 34.0, "DD-r²SCAN": 36.0, "HISS": 42.0, "r²SCAN": 29.0}}, {"charge": 1, "net_spin_μB": 0, "structure_in_HSE06": "One F lies 0.33 Å from a 4-fold site of O, with 4 In at 2.17 to 2.59 Å and 2 O at 2.73 to 2.79 Å. One C lies 0.86 Å from a 4-fold site of O, with 1 O at 1.53 Å and 3 In at 2.11 to 2.22 Å. Those two atoms are 3.07 Å apart. Of the host's other atoms, these have drawn apart: In–O from 2.23 to 3.12 Å.", "relaxation_is_a_rough_one_from_an_extended_curve_in": "r²SCAN", "relaxation_energy_eV": {"HSE06": 0.98, "DD-r²SCAN": 1.12, "HISS": 1.28, "r²SCAN": 0.78}, "phonon_energy_meV": {"HSE06": 32, "DD-r²SCAN": 33, "HISS": 33, "r²SCAN": 31}, "Huang_Rhys_factor": {"HSE06": 27.0, "DD-r²SCAN": 30.0, "HISS": 35.0, "r²SCAN": 21.0}}], "electron_capture": {"reaction": "C_O–F_O(+2) + e⁻ → C_O–F_O(+1)", "centre": "attractive", "energy_released_eV": {"HSE06": 0.35, "DD-r²SCAN": 0.7, "HISS": 0.7, "r²SCAN": 0.13}, "barrier_on_the_curves_eV": {"DD-r²SCAN": 0.05, "HISS": 0.07}, "Marcus's_barrier_eV": {"HSE06": 0.11, "DD-r²SCAN": 0.04, "HISS": 0.06, "r²SCAN": 0.16}, "absorbed_light_that_frees_the_carrier_eV": {"HSE06": 1.4, "DD-r²SCAN": 1.83, "HISS": 1.9, "r²SCAN": 1.08}, "doubts_on_the_cross_section": "An attractive centre often captures much faster through its hydrogen-like states.", "direct_multiphonon_cross_section_at_300_K_cm²": {"HSE06": 3.7e-16, "DD-r²SCAN": 9.4e-15, "HISS": 3.7e-15, "r²SCAN": 6.4e-17}, "its_range_among_the_hybrids_in_decades": 1.4, "in_HSE06": {"coupling_eV_per_u½Å": 0.021, "coupling_taken_at": "C_O–F_O(+1)", "Sommerfeld_factor_at_300_K": 14.0, "coefficient_at_300_K_cm³_per_s": 9.4e-09, "cross_section_cm²": {"150 K": 6e-17, "450 K": 7.8e-16}, "its_activation_energy_near_300_K_eV": 0.06}}, "hole_capture": {"reaction": "C_O–F_O(+1) + h⁺ → C_O–F_O(+2)", "centre": "repulsive", "energy_released_eV": {"HSE06": 2.26, "DD-r²SCAN": 2.81, "HISS": 2.85, "r²SCAN": 1.54}, "barrier_rests_on_an_extended_curve_in": "HSE06, DD-r²SCAN, HISS and r²SCAN", "Marcus's_barrier_eV": {"HSE06": 0.38, "DD-r²SCAN": 0.63, "HISS": 0.52, "r²SCAN": 0.13}, "emitted_light_eV": {"HSE06": 1.21, "DD-r²SCAN": 1.69, "HISS": 1.65, "r²SCAN": 0.59}, "its_width_at_0_K_eV": {"HSE06": 0.46, "DD-r²SCAN": 0.47, "HISS": 0.48, "r²SCAN": 0.44}, "doubts_on_the_cross_section": "A point charge overstates the repulsion of so heavy or weakly screened a carrier.", "direct_multiphonon_cross_section_at_300_K_cm²": {"HSE06": "under 1e-24", "DD-r²SCAN": "under 1e-24", "HISS": "under 1e-24", "r²SCAN": 2.7e-23}, "in_HSE06": {"coupling_eV_per_u½Å": 0.0075, "coupling_taken_at": "C_O–F_O(+1)", "Sommerfeld_factor_at_300_K": 3.1e-06}}, "agreement_between_methods": {"the_level_lies": {"in the gap's upper half": "HSE06, DD-r²SCAN, HISS and r²SCAN"}, "the_lower_barrier_on_the_curves_is": {"the electron's": "HSE06, DD-r²SCAN and HISS", "the hole's": "r²SCAN"}, "the_electron's_capture_is": {"not inverted": "HSE06, DD-r²SCAN, HISS and r²SCAN"}, "the_hole's_capture_is": {"inverted": "HSE06, DD-r²SCAN, HISS and r²SCAN"}, "range_of_λ_among_the_hybrids_as_percent_of_its_mean": 20}, "atoms_in_HSE06": {"orbital_that_takes_the_carrier": "By Löwdin's projections at x = 0.5 and one k-point, which can make like atoms differ, it has 41% on C1 (mostly p), 21% on O1 (mostly p) and 9% on In5 (mostly p), and 2% on the half of the atoms that is furthest from the defect.", "bonds_and_near_distances_that_change_most_Å_from_+2_to_+1": ["In7–O1 2.454 → 2.236", "In5–O1 2.252 → 2.443", "In6–O1 2.375 → 2.194", "In5–C1 2.292 → 2.113", "O1–C1 1.406 → 1.528", "In5–O6 2.155 → 2.214"], "columns": "atom | place at x = 0, in Å from the defect's middle | move to x = 1, in Å | moments at x = 0 and 1, in μB | Bader charges likewise", "nearest_atoms": ["F1 | 0.52 -1.29 -0.37 | -0.01 -0.09 0.02 | 0.02 0.00 | -0.82 -0.82", "C1 | -0.52 1.29 0.37 | -0.05 0.10 0.06 | 0.45 0.00 | -0.35 -0.70", "O1 | -1.57 1.33 1.29 | -0.14 -0.14 0.13 | 0.23 0.00 | -1.21 -1.19", "In1 | 1.49 -2.25 -2.08 | -0.01 -0.01 0.01 | 0.00 0.00 | 2.00 2.00", "In2 | 1.42 0.47 1.07 | -0.09 0.01 -0.01 | 0.04 0.00 | 1.79 1.74", "In3 | -0.88 0.41 -1.66 | 0.01 0.03 0.10 | 0.04 0.00 | 1.81 1.75", "In4 | -1.19 -1.96 0.98 | -0.01 -0.03 0.01 | 0.01 0.00 | 2.00 2.00", "In5 | -1.04 3.47 0.84 | 0.07 -0.04 -0.05 | 0.09 0.00 | 1.89 1.75", "O2 | 2.41 -3.30 -0.49 | 0.01 -0.02 0.00 | 0.00 0.00 | -1.30 -1.31", "O3 | 0.01 -0.98 -3.09 | 0.00 0.01 0.03 | 0.00 0.00 | -1.30 -1.30", "O4 | 0.07 -0.79 2.36 | -0.01 -0.05 0.02 | 0.01 0.00 | -1.30 -1.31", "In6 | -3.64 0.27 0.80 | 0.04 -0.01 0.02 | 0.01 0.00 | 1.97 1.98", "O5 | 0.17 4.41 -0.61 | 0.04 0.12 -0.03 | 0.04 0.00 | -1.30 -1.31", "In7 | -1.36 0.24 3.48 | -0.03 0.01 -0.06 | 0.01 0.00 | 1.97 1.98", "O6 | 0.51 4.05 2.21 | 0.04 0.07 0.02 | 0.01 0.00 | -1.30 -1.31"]}, "curves_in_HSE06": {"columns": "x | Q in u½Å | the cell's energy in eV above its own minimum, of C_O–F_O(+2) | of C_O–F_O(+1). Brackets mark a point that the curve leaves out, as one charge's electrons are changing their state there or before it, and a dash one that wasn't obtained.", "points": ["-2.84 | -8.37 | 3.330 | –", "-1.56 | -4.60 | 1.141 | –", "-0.95 | -2.79 | 0.561 | (1.320)", "-0.42 | -1.25 | 0.125 | (1.082)", "0.00 | 0.00 | 0.000 | 0.758", "0.25 | 0.74 | 0.048 | 0.498", "0.50 | 1.47 | 0.197 | 0.243", "0.75 | 2.21 | 0.455 | 0.064", "1.00 | 2.95 | 0.827 | 0.000", "1.37 | 4.05 | (1.483) | 0.158", "1.72 | 5.08 | – | 0.616", "2.07 | 6.11 | – | 1.414", "2.43 | 7.17 | – | 2.615"]}, "host_crystal": {"primitive_cell_Å": ["5.0785 5.0785 5.0785", "5.0785 -5.0785 -5.0785", "-5.0785 5.0785 -5.0785"], "supercell_matrix": [[-1, 1, 0], [-1, -1, -2], [-1, -2, -1]], "nearest_image_Å": 14.4, "means_over_directions_in_r²SCAN": {"optical_permittivity": 4.31, "static_permittivity": 10.5, "mean_longitudinal_optical_phonon_meV": 70}, "masses_of_one_band_and_valley_in_HSE06": {"electron": {"density_of_states": 0.22, "harmonic_mean": 0.22}, "hole": {"density_of_states": 5.0, "harmonic_mean": 4.4}}}, "notes_on_the_results": {"notes_with_values_in_HSE06_unless_they_name_another_method": ["C_O–F_O(+2) is never the lowest charge (a negative U), by at least 0.15 eV: +3 and +1 are equal at 2.41 eV from the valence band's edge.", "At the other charge's structure C_O–F_O(+1) has a lower electronic state than the one whose values are given: by 0.24 eV in HSE06 (net spin 0 μB), 0.30 eV in DD-r²SCAN (net spin 0 μB) and 0.24 eV in HISS (net spin 0 μB).", "In the search for starts this pair at +2 lay above its separated parts at every Fermi level, so there it isn't bound, and would last only while they can't move."]}, "run_times": ["HSE06 relaxation and search for lower electronic states in our DFT code, 3 runs (160 atoms): 23 to 50 s each on one H100.", "HSE06 in our DFT code: both charges' relaxations, the points of both curves, and the searches for lower electronic states (160 atoms): 229 s on one H100.", "HSE06 relaxation of the perfect supercell, and band edges in the primitive cell, in our DFT code (160 atoms): 18 s on one H200.", "HSE06 electron–phonon couplings with the band edges in our DFT code (160 atoms): 129 s on one H100.", "DD-r²SCAN in our DFT code: both charges' relaxations, the points of both curves, and the searches for lower electronic states (160 atoms): 342 s on one H100.", "DD-r²SCAN relaxation of the perfect supercell, and band edges in the primitive cell, in our DFT code (160 atoms): 16 s on one H100.", "HISS in our DFT code: both charges' relaxations, the points of both curves, and the searches for lower electronic states (160 atoms): 338 s on one H100.", "HISS relaxation of the perfect supercell, and band edges in the primitive cell, in our DFT code (160 atoms): 38 s on one H200.", "r²SCAN in our DFT code: both charges' relaxations, the points of both curves, and the searches for lower electronic states (160 atoms): 1,435 s on 32 vCPUs (AMD EPYC 9755).", "r²SCAN relaxation of the perfect supercell, and band edges in the primitive cell, in our DFT code (160 atoms): 84 s on 32 vCPUs (Intel Xeon)."]}